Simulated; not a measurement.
{"formula": "SiC", "space_group": "P3m1", "property": "point defect", "of": {"defect": "Al on Si's site", "site": ["Si", "1b", "1/3", "2/3", 0.2001]}, "method": {"name": "r²SCAN supercell at one k-point, searched from several starting structures in PBEsol, corrected for its size, and set against HSE06's band edges", "program": "VASP 6.6.1, with our DFT code for the band edges and the permittivity, and pydefect 0.10.1 for the correction", "known_error": "Twenty-four acceptors' levels were 0.26 eV from measured ones on average, and mostly too deep, and localised holes were up to 0.8 eV too deep; formation energies were 0.5 eV off for Schottky and Frenkel pairs, nearly all in halides, and a like calculation of neutral oxygen vacancies was 0.8 eV off."}, "notes": ["Charges from +1 to −1 were calculated, in a supercell of 120 atoms whose images lie 10.7 Å apart. There, at one mean-value k-point, away from Γ, VASP relaxed ten defect structures with PBEsol, and then, with r²SCAN, the best at each charge that the defect held. A relaxation stops, often at its first step in the second functional, once it is predicted to gain under 4 meV more in the first or 8 meV in the second, and that gain is counted. One that runs out of steps may have up to 50 meV left. The size correction (after Kumagai and Oba) uses a static permittivity of 9.8 to 10.2 by axis. Of three sites it is on the one that is lowest at a charge of −1, by 0.06 and 0.11 eV in PBEsol. Its other charges were started only there, and on another site its levels may differ. Of the five sites that Si has, only three were calculated.", "The remaining notes are on the crystal's structure and ground state.", "The gap in r²SCAN is typically 20 to 30% too narrow, by our tests."], "caution": "Some of these results are doubtful; see the notes after them.", "values": {"host_band_gap_eV": 2.63, "stable_charges": [0, -1], "further_charges_may_be_stable": true, "transition_levels": [{"charges": "0/-1", "above_valence_band_eV": 0.32, "below_conduction_band_eV": 2.31}], "formation_energy_with_fermi_level_at_valence_band_top_eV": {"0": 1.77, "-1": 2.1}, "formation_energy_with_fermi_level_in_mid_gap_eV": 0.78, "growth_for_these_energies": {"favours_the_defect": "most", "chemical_potentials_from_elements_at_0_K_eV": {"Al": -0.39, "Si": -0.6}, "in_equilibrium_with": ["elemental C", "solid Al₄C₃ from the Materials Project"]}, "unpaired_electrons": {"0": 1, "-1": 0}}, "measured": ["Measured on SiC (6H, P63mc): defect level above the valence band 200 meV (for Al, acceptor, shallowest level).", "Measured on SiC (phase not stated): defect level above the valence band 260 meV (for Al, acceptor).", "Measured on SiC (6H, P63mc): defect level above the valence band 220 meV (for Al, acceptor, average).", "Measured on SiC (phase not stated): defect level above the valence band 0.27 eV (for Al, acceptor, thermal activation energy at low concentration).", "Measured on SiC (4H, P63mc): defect level above the valence band 201.3 meV, or 0.2013 eV (for Al, acceptor, cubic Si site, relies on gap of 3287 meV)."], "structure": {"cell": {"a": 3.078, "c": 12.593}, "sites": [["Si", "1a", 0, 0, 0], ["Si", "1a", 0, 0, 0.4005], ["Si", "1b", "1/3", "2/3", 0.2001], ["Si", "1b", "1/3", "2/3", 0.6005], ["Si", "1c", "2/3", "1/3", 0.8003], ["C", "1a", 0, 0, 0.15], ["C", "1a", 0, 0, 0.5509], ["C", "1b", "1/3", "2/3", 0.3505], ["C", "1b", "1/3", "2/3", 0.7505], ["C", "1c", "2/3", "1/3", 0.9503]], "relaxed_in": "r²SCAN", "starting_structure": "a calculated one from the Materials Project"}, "ground_state": {"method": "r²SCAN", "program": "our DFT code", "energy_above_hull_meV_per_atom": 0, "magnetic_order": "none"}, "notes_on_the_results": {"notes": ["Aligned by the mean electrostatic potential, HSE06's valence-band top lies 0.49 eV below r²SCAN's, and its conduction-band bottom 0.02 eV above r²SCAN's, whose gap is 2.12 eV with the supercell's settings. Unless it is said below, a deep level stays put while those edges move, so its depth changes by that edge's shift.", "At the level (0/−1) the hole is localised on and around one C (one with 1 Al and 3 Si neighbours), though it is at the point of spreading. Its energy is taken from the orbital that it empties, in the distorted cell with that orbital filled, since r²SCAN would spread it out, and moves with the valence-band top from r²SCAN to HSE06. In our tests holes that spread this far over their neighbours came out 0.2 to 0.3 eV too deep in a cell of the usual size. So this acceptor may really be shallow. It isn't known whether the defect can turn positive, since no starting structure put a second hole into the first one's distortion.", "At a charge of −1, it has 4 C at 1.98 Å, where Si had 4 C at 1.89 Å. At a charge of 0 the defect has the localised hole. 20% of its orbital is on one C, with 18% in all on two more C nearby. The first C's 3 bonds to Si, of 1.85 Å, lengthen by 0.01 Å, and its bond to Al, of 1.97 Å, lengthens by 0.10 Å.", "The following capture's numbers are only for information, and aren't settled, since the carrier is loosely trapped, and in GaN such a one's emission came out 0.8 eV too low. At a charge of 0 the defect can capture an electron from the conduction-band bottom, which frees 2.31 eV. The atoms then move, by 0.7 amu^½ Å in mass-weighted distance, and give 0.39 eV to phonons, so the emission peaks at 1.92 eV. Of that relaxation, 0.10 eV is the correction for the cell's size, mostly for the ions' polarisation beyond it. The motion and its forces are only those within the cell. By the forces that set off that motion, the phonons' mean energy is 86 meV, and so the Huang–Rhys factor is 4.5. That makes the band 0.43 eV wide at half its height in the cold, and 0.44 eV at 300 K. The two states' parabolas cross 2.4 eV up, which is the classical barrier to capture without light. Any error in HSE06's gap passes into these energies.", "With the Fermi level less than 0.54 eV below the conduction-band bottom its energy is below zero, so it would form until it had pushed the Fermi level back.", "Only the nearest neighbours are listed, so longer bonds may be left out. HSE06 often makes so wide a gap too narrow, by a few tenths of an eV or, in the widest, by over 2 eV, so levels may lie further from one edge or both than is given, and one just inside the true gap may be missed. The edges' error also passes into the formation energies of charged states, and of those with a shallow or localised carrier.", "Another form of this crystal is 1 meV per atom lower, so this one may be unstable to a distortion that this supercell can't hold.", "The remaining notes are on the crystal's structure and ground state.", "Another structure of this formula is level with the crystal within the error of its estimate. The estimate rests on a stored DFT result in VASP's r²SCAN, shifted by a fit to the scale of our DFT code's r²SCAN. Only the shift depends on a structure that a learned potential relaxed."]}, "run_times": {"this_property": ["Our DFT code, r²SCAN single point (10 atoms, 144 k-points): 7 s on 4 vCPUs (AMD EPYC).", "Our DFT code, HSE06 single point with band energies (10 atoms, 144 k-points, bands at 1 k-point): 27 s on 16 vCPUs (AMD EPYC).", "Our DFT code, r²SCAN single point with band energies (10 atoms, 225 k-points, bands at 4 k-points): 5 s on 4 vCPUs (AMD EPYC).", "Our DFT code, r²SCAN DFPT Γ-point phonons, permittivity and Born charges with their ground state (10 atoms, 144 k-points, further k-points of its own for the field's response): 15 s on 16 vCPUs (AMD EPYC).", "pydefect, finite-size charge corrections, 13 runs: 2 to 3 s each on 4 vCPUs (AMD EPYC), summing to 31 s.", "Its runs, timed or not, include those on the perfect crystal, and any on an element, but not those behind its hull of competing phases."]}}